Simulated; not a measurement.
{"formula": "Cu2Ag2Au7", "space_group": "Imm2", "property": "plasma frequency and Fermi velocity", "method": {"name": "r²SCAN", "program": "The DFT code and BoltzTraP2 26.3.1", "known_error": "In our tests on 28 metals, its plasma frequencies missed the measured ones by 13% in the median and were mostly too high, most of all in the magnets Fe and FeSn, at 1.7 and 2.6 times the measured."}, "notes": ["BoltzTraP2 interpolated the bands from 3550 irreducible k-points. The sums over the Fermi surface are at 300 K, without spin–orbit coupling. The plasma frequency is Drude's, unscreened. All electrons are taken to have one mean free path λ, which isn't calculated. Correlations that make electrons heavier are left out."], "values": {"plasma_frequency_eV": 6.7, "rms_fermi_velocity_1e5_m_per_s": 10.4, "resistivity_times_mean_free_path_1e-16_ohm_m2": 11.8, "lowest_plasma_frequency_eV": 6.53, "highest_plasma_frequency_eV": 6.89, "resistivity_times_mean_free_path_along_best_axis_1e-16_ohm_m2": 11.1, "resistivity_times_mean_free_path_along_worst_axis_1e-16_ohm_m2": 12.6}, "structure": {"cell": {"a": 4.436, "b": 12.163, "c": 6.914}, "sites": [["Cu", "2a", 0, 0, 0], ["Cu", "2b", 0, 0.5, 0.1842], ["Ag", "4d", 0, 0.2046, 0.1893], ["Au", "2a", 0, 0, 0.3926], ["Au", "4d", 0, 0.1449, 0.7118], ["Au", "4d", 0, 0.3607, 0.9022], ["Au", "4d", 0, 0.3752, 0.4852]], "relaxed_in": "r²SCAN", "starting_structure": "a calculated one from the Alexandria database"}, "ground_state": {"method": "r²SCAN", "program": "dft", "energy_above_hull_meV_per_atom": 84, "magnetic_order": "none"}, "notes_on_the_results": {"notes": ["The plasma frequency is 6.89 eV along a, 6.68 along c and 6.53 along b, with a root mean square of 6.70. On their own k-mesh, these sums have 0.27 states per eV and atom at the Fermi level.", "The resistivity times λ is 11.1 × 10⁻¹⁶ Ω m² along a, 11.8 along c and 12.6 along b, with a harmonic mean of 11.8."]}, "run_times": {"this_property": ["r²SCAN single point with band energies, 14 runs (11 atoms, 240 k-points): from 17 s (bands at 188 k-points) to 95 s (bands at 710 k-points) on 16 vCPUs, summing to 12 min.", "BoltzTraP2, band interpolation and Boltzmann transport, 4 runs (11 atoms, 6 bands): from 13 s (77 irreducible k-points) to 16 s (1,272 irreducible k-points) on 4 vCPUs (AMD EPYC), summing to 55 s.", "BoltzTraP2, band interpolation and Boltzmann transport (11 atoms, 6 bands, 3,550 irreducible k-points): 2.1 min on 32 vCPUs (AMD EPYC).", "Together these used 4.3 vCPU-hours."]}}